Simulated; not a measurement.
{"material": "amorphous In₃₅Zn₂₅Ge₂₁Sn₁₉ oxide", "nominal_atomic_percent": {"Ge": 8.16, "In": 13.59, "O": 61.17, "Sn": 7.38, "Zn": 9.71}, "how_its_cells_were_made": "The learned potential PET-MAD-S 1.6 cooled 6 melts of about 102 atoms (starting temperature 3400 to 3900 K) at 74 to 86 K/ps, with its pressure corrected to DFT's, to 45% of their starting temperature, and then to 300 K in a few ps. VASP, in r²SCAN+rVV10 without spin, then relaxed each glass's atoms and volume at 0 K. Springs kept the hot anions from pairing. So fast a quench leaves more disorder than a real glass has, and the composition may really crystallise or unmix.", "cell": "Number 3 of 6. One cell's values scatter about the glass's.", "atoms_in_the_cell": {"Ge": 9, "In": 14, "O": 63, "Sn": 7, "Zn": 10}, "structure": {"method": "A learned potential's quench, last relaxed in r²SCAN+rVV10 by our DFT code.", "cubic_cell_side_angstrom": 10.961, "positions_angstrom": {"Ge": [[8.72, 8.51, 10.82], [4.3, 4.64, 10.93], [3.03, 9.44, 9.3], [7.71, 10.87, 1.4], [8.58, 2.57, 4.3], [1.77, 9.79, 4.04], [8.97, 6.83, 6.28], [3.3, 1.1, 0.07], [8.35, 1.76, 7.83]], "In": [[3.38, 4.07, 4.89], [10.65, 10.55, 8.81], [4.53, 9.59, 1.43], [0.52, 1.58, 5.74], [9.8, 10.29, 4.03], [6.49, 2.49, 10.37], [5.86, 1.88, 5.57], [7.76, 5.37, 9.2], [0.7, 8.22, 6.34], [2.39, 5.62, 8.39], [10.86, 1.45, 1.6], [5.6, 7.62, 9.32], [6.51, 5.51, 4.46], [10.51, 4.77, 4.12]], "O": [[3.92, 4.37, 9.22], [7.87, 4.48, 0.17], [3.45, 5.08, 6.72], [4.82, 1.16, 10.12], [0.77, 6.72, 7.76], [7.18, 1.54, 1.11], [3.71, 10.53, 8.01], [7.86, 10.03, 10.82], [2.58, 10.41, 10.75], [10.69, 0.85, 10.47], [4.45, 2.42, 3.88], [7.15, 6.59, 2.83], [9.35, 8.05, 1.4], [4.23, 0.69, 1.74], [9.88, 8.75, 9.55], [5.68, 4.04, 5.66], [2.14, 1.89, 1.22], [9.07, 5.69, 7.63], [8.03, 9.53, 4.68], [3.27, 7.57, 9.3], [6.52, 9.88, 2.23], [9.57, 2.82, 8.55], [2.49, 2.22, 5.96], [1.8, 6.43, 2.88], [10.51, 5.48, 2.18], [6.09, 6.12, 8.02], [9.09, 0.12, 7.42], [4.76, 2.28, 7.4], [0.83, 1.2, 7.85], [2.45, 2.03, 9.65], [0.89, 4.23, 8.72], [4.39, 5.62, 3.9], [7.59, 7.24, 10.36], [1.9, 3.43, 3.45], [0.21, 8.87, 3.39], [5.45, 5.93, 10.77], [8.41, 4.34, 4.5], [7.26, 1.07, 9.0], [5.08, 3.35, 0.83], [4.81, 9.34, 10.19], [5.07, 8.41, 4.25], [9.68, 2.88, 2.8], [2.7, 9.18, 2.61], [1.0, 0.55, 3.27], [7.82, 2.37, 6.3], [1.06, 7.51, 0.25], [1.37, 9.29, 8.5], [3.14, 10.94, 4.53], [6.77, 3.64, 8.67], [6.65, 9.12, 8.17], [0.07, 3.35, 0.51], [7.06, 1.86, 3.8], [9.31, 0.02, 2.11], [2.72, 5.14, 0.48], [2.38, 8.34, 5.08], [10.39, 6.59, 5.24], [10.95, 3.62, 5.74], [0.57, 10.23, 5.49], [9.65, 1.25, 4.86], [9.44, 8.46, 6.84], [6.03, 10.84, 6.17], [7.39, 7.02, 5.63], [4.36, 7.53, 1.59]], "Sn": [[2.81, 1.52, 3.14], [5.19, 4.34, 7.59], [3.51, 7.38, 3.48], [7.72, 9.68, 6.64], [0.21, 7.4, 2.04], [0.42, 2.55, 9.63], [2.98, 1.46, 7.76]], "Zn": [[5.72, 2.11, 2.35], [5.74, 10.75, 8.91], [4.62, 9.92, 5.26], [6.91, 6.07, 1.08], [10.47, 4.4, 7.39], [0.49, 7.65, 9.41], [2.91, 7.12, 0.44], [6.91, 8.37, 3.55], [9.36, 4.13, 1.25], [1.49, 4.42, 1.78]]}}, "density": {"method": "The volume that VASP's r²SCAN+rVV10 gave after the learned potential's quench.", "known_error": "It was 4% from the measured density (root mean square) in 45 oxide glasses and dense films.", "g_per_cm3": 5.99}, "thermal_conductivity": {"method": "Calculated by the harmonic theory of Allen and Feldman, in r²SCAN+rVV10 without spin, by our plane-wave PAW DFT code. That relaxed the cell's atoms again at its volume, to 0.003 eV/Å, and found its force constants by perturbation theory, at 500 eV and Γ. They were interpolated to 4×4×4 wavevectors, with the long-ranged forces of the Born charges. A mode's diffusivity sums its couplings to the others by the heat flux, and we gave that sum's delta function a Gaussian's standard deviation of 0.98 meV, which is four spacings of the lower half of the modes. The modes have Bose–Einstein statistics, and the structure is frozen at every temperature. Anharmonicity, the long free paths of sound waves, any electrons' heat and a film's interfaces are left out.", "known_error": "It usually reads low, and it failed its check on films. For about 55 bulk oxide glasses at room temperature, it gave a median 0.8 of the measured value, and 0.65 to 1.1 for eight in ten. About a quarter of those were measured as diffusivities, which we multiplied by our own heat capacities. For 19 oxide and nitride films the median was 0.8 too, but that range was 0.5 to 1.6, and it predicted the changes between one laboratory's films no better than assuming none. In–Zn and In–Ga–Zn oxides read 0.45 to 0.75, and no oxide of Hf or Zr could be checked. Other temperatures are nearly unchecked, and the cold values can be much lower still, as Si₃N₄'s was at 100 K.", "at_300_k_w_per_m_k": 0.698, "along_x_y_and_z_at_300_k_w_per_m_k": [0.698, 0.687, 0.708], "by_temperature_w_per_m_k": {"100 K": 0.405, "150 K": 0.523, "200 K": 0.603, "250 K": 0.659, "300 K": 0.698, "400 K": 0.746, "500 K": 0.772, "600 K": 0.788}}, "dielectric_response": {"method": "Perturbation theory in r²SCAN+rVV10 by our DFT code, on a shifted 2×2×2 mesh, with the ions' part from the harmonic modes at Γ. One soft mode can dominate that part in a cell.", "known_error": "These weren't themselves checked against measurements. In 356 oxide cells both constants were a median 2% above those of a method in VASP, whose static constant erred by about 25% against measured oxides. That one was 1.6 to 1.8 times too high for five of nine films with much La or Zr, and only 0.4 to 0.6 of the four highest measured constants, those of Nb₂O₅, SrTa₂O₆, LaLuO₃ and a bismuth borate.", "electronic_dielectric_constant": 4.02, "static_dielectric_constant": 14.6, "mean_born_charges_e": {"Ge": 3.51, "In": 3.31, "O": -2.02, "Sn": 3.95, "Zn": 2.17}}, "run_times": ["r²SCAN+rVV10 relaxation, perturbation theory with a field and Allen–Feldman sums in our DFT code (103 atoms): 621 s on 16 vCPUs (AMD EPYC)."]}